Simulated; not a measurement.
{"formula": "MgZrCu2", "space_group": "P6_3/mmc", "property": "electric field gradients and quadrupole couplings", "method": {"name": "r²SCAN", "program": "dft", "known_error": "In our tests on 74 crystals, 83 quadrupole couplings of various elements lay typically 10% from the measured ones, and within 25% four times in five, though small ones can be far off."}, "notes": ["The gradients are for atoms at rest. Vzz is the tensor's principal value of largest size. A coupling is the size of eQVzz/h, for the isotope's tabulated quadrupole moment Q (Stone, IAEA, INDC(NDS)-0833, 2021)."], "caution": "Some of these results are doubtful; see the notes after them.", "structure": {"cell": {"a": 4.4, "c": 7.808}, "sites": [["Mg", "2a", 0, 0, 0], ["Zr", "2c", "1/3", "2/3", 0.25], ["Cu", "4f", "1/3", "2/3", 0.5908]], "relaxed_in": "r²SCAN", "starting_structure": "a calculated one from the Open Quantum Materials Database"}, "values": {"sites": {"Mg": {"Vzz_1e21_V_per_m2": 2.51, "asymmetry": 0.0, "isotope": "25Mg", "quadrupole_coupling_size_MHz": 12.1, "highest_NQR_line_MHz": 3.62}, "Zr": {"Vzz_1e21_V_per_m2": -4.12, "asymmetry": 0.0, "isotope": "91Zr", "quadrupole_coupling_size_MHz": 17.5, "highest_NQR_line_MHz": 5.26}, "Cu": {"Vzz_1e21_V_per_m2": 0.83, "asymmetry": 0.0, "Vzz_axis": "along c (along its bonds to Cu and Zr)", "isotope": "63Cu", "quadrupole_coupling_size_MHz": 4.42, "highest_NQR_line_MHz": 2.21}}}, "ground_state": {"method": "r²SCAN", "program": "dft", "energy_above_hull_meV_per_atom": 35, "magnetic_order": "none"}, "notes_on_the_results": {"notes": ["By Löwdin's projections, Cu's d orbitals hold 9.71 electrons, and dxy + dx²−y² − (dxz + dyz)/2 − dz² is +0.03, with z along the axis of Vzz. These counts move charge from anions to cations, so they compare only between sites with like neighbours, and to about 0.03 electron. A positive imbalance makes Vzz more positive, but uneven p orbitals, which aren't counted, often outweigh it.", "At Mg and Zr, a coarser mesh of k-points may change the gradient by up to a quarter, or by 0.04 × 10²¹ V/m² where it is small.", "The remaining notes are on the crystal's structure and ground state.", "The crystal lies 35 meV per atom above another structure of this formula, one built by analogy with a form of ZrCu₂Zn, in space group Fm-3m."]}, "run_times": {"this_property": ["r²SCAN single point with electric field gradients (8 atoms, 3,971 k-points): 11 s on 16 vCPUs (AMD EPYC).", "r²SCAN single point with electric field gradients (8 atoms, 1,800 k-points): 16 s on 4 vCPUs (AMD EPYC).", "r²SCAN single point (8 atoms, 847 k-points): 18 s on 4 vCPUs (Intel Xeon).", "Together these used 5.2 vCPU-minutes."]}}